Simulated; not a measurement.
{"property": "XPS core-level shifts at a defect", "host": "β-Si₃N₄", "formula": "Si3N4", "space_group": "P6_3/m", "defect": "Mg on a site of Si next to O on a site of N", "symbol": "Mg_Si–O_N(-1)", "charge": -1, "series": ["Core-level shifts of Mg in β-Si₃N₄", "Core-level shifts of O in β-Si₃N₄", "Core-level shifts of the host's atoms around a guest on a site of Si next to O on a site of N in β-Si₃N₄"], "method": "Every value is calculated by DFT, and not measured, in the plane-wave PAW program VASP 6.6.1. The cell has 168 sites, on a lattice from r²SCAN in our DFT code, with one mean-value k-point, a cutoff of 410 eV and the PAW files Mg_GW, N, O and Si_GW. The start is the lowest state of this charge in an earlier search of many sites, shapes and spins, in r²SCAN and HSE06. Its relaxation is in the meta-GGA r²SCAN, as a closed shell. That state's bonds, charges and core levels are used to choose at most three atoms, within 5.5 Å of the defect. On that structure, r²SCAN, the screened hybrid HSE06 and the GGA PBEsol give each one's binding energy as the difference of two total energies (ΔSCF), without and with a whole core hole. Its electron leaves the cell, the valence electrons relax, and the atoms and the other core electrons are held. The hole has no spin, and there is no spin–orbit coupling. Such an energy holds a constant of the PAW file, so only its shift is given, from a reference in the same supercell. Our own code aligns each cell with the perfect one by its far atoms' core levels, and takes out the potential of a charged defect's images, as Kumagai and Oba's point charges (Phys. Rev. B 89, 195205) in the crystal's calculated static permittivity. Bader charges are from critic2, with the smooth valence density summed in the whole density's basins, so they can differ from all-electron ones. The warm-ups start from neutral atoms' density, which in a charged cell draws a harmless warning from VASP's mixer (BRMIX).", "definitions": "A positive shift is to a higher binding energy. It's that between two peaks of one sample, with one Fermi level, in the limit of few defects. A defect that moves the Fermi level also moves all the peaks together, which isn't counted. A charged defect's own potential is counted, with no screening by free carriers or by a nearby defect of the other sign. The initial-state part is from the Kohn–Sham core level in the ground state, and the screening part is the rest, which is negative where the electrons screen the hole better than at the reference. The final state is the one that an SCF with a closed shell reached, and there are no satellites, widths or intensities. Few atoms lie beside a dilute defect, so a shift doesn't show that its peak could be seen. A small v is a vacancy.", "lab_check": "This method missed its lab check, whose mark was a mean miss of 25%. On 36 shifts of a host's atom with one or two known bonds changed, r²SCAN's mean miss was 0.63 eV, or 56% of the measured shifts' mean size (59% in HSE06 and 52% in PBEsol). Of the 34 that were measured at 0.3 eV or more, it gave 33 the right sign and 1 almost no shift, but it gave the smaller shift of Si–H in silicon the wrong sign. All are lines of O, C, Si, Ge or As, so no metal's line was checked, and none was measured at a lone defect in a bulk crystal. They are of the same bond at a surface, at an interface or in a film, where its strain, screening and charge differ. Our shift was too large in 13 of the 14 where our defect was charged (mostly O–H), and too small in 15 of the 22 where it was neutral. On 6 shifts between two forms of a guest, mostly in heavily doped or implanted samples, r²SCAN's mean miss was 2.55 eV (89%), with every sign right. Most of that miss is from two shifts in SiO₂ between forms of opposite charge, which it made about 2.5 times too large.", "known_error": "In our tests in r²SCAN, a cell about twice as large moved 35 shifts at 16 charged defects by a mean 0.02 eV (1.5% of their mean size) and at most 0.08, and 12 shifts at 6 neutral ones by a mean 0.04 eV (6%) and at most 0.15, at a deep defect in silicon. A cutoff of 600 eV with harder PAW files for the light elements moved 20 shifts by a mean 0.01 eV (0.7%). Like atoms' core levels in the perfect cells differ by up to 0.04 eV, and mostly by under 0.01, so a shift of under 0.1 eV means little. Searching 61 defects again, with three times the random moves, found a lower state at 7 of their 183 stable charges (4%).", "notes": ["In our test on one pair of gas molecules, the frozen core of this PAW file for Mg made the Mg 2p shift 13% larger than all-electron ΔSCF's in PySCF."], "lines": [{"line": "Mg 2p", "atom": "Mg1", "which": "the defect's own Mg", "neighbours_in_r²SCAN": "3 N at 1.93 Å and 1 O at 1.98 Å", "Bader_charge_in_r²SCAN_e": 1.62, "against": "the line of Mg_Si(-2) in the same crystal", "shift_eV": {"r²SCAN": 1.26, "HSE06": 1.28, "PBEsol": 1.22}, "agreement_between_methods": "The three methods agree on the sign. They span 0.06 eV, or 5% of their mean size.", "parts_in_r²SCAN_eV": {"initial_state": 1.17, "screening": 0.09}, "alignment_and_images_included_in_r²SCAN_eV": 0.43, "reference_sites_in_r²SCAN": [{"neighbours": "4 N at 1.94 to 1.95 Å", "Bader_charge_e": 1.61}]}, {"line": "O 1s", "atom": "O2", "which": "the defect's own O", "neighbours_in_r²SCAN": "2 Si at 1.68 to 1.69 Å and 1 Mg at 1.98 Å", "Bader_charge_in_r²SCAN_e": -1.67, "against": "the line of O_N(+1) in the same crystal", "shift_eV": {"r²SCAN": -1.94, "HSE06": -1.97, "PBEsol": -1.88}, "agreement_between_methods": "The three methods agree on the sign. They span 0.09 eV, or 5% of their mean size.", "parts_in_r²SCAN_eV": {"initial_state": -2.28, "screening": 0.34}, "alignment_and_images_included_in_r²SCAN_eV": -0.88, "reference_sites_in_r²SCAN": [{"neighbours": "3 Si at 1.80 Å", "Bader_charge_e": -1.69}]}, {"line": "N 1s", "atom": "N6", "which": "the N whose bonds the defect changes most, or one of several such, which is on or near a site of its own, 1.9 Å from the nearest part of the defect", "neighbours_in_r²SCAN": "2 Si at 1.65 Å and 1 Mg at 1.93 Å", "Bader_charge_in_r²SCAN_e": -2.29, "against": "the line of N on the same kind of site in the perfect crystal", "shift_eV": {"r²SCAN": -2.15, "HSE06": -2.17, "PBEsol": -2.05}, "shift_from_the_mean_line_of_all_its_sites_eV": {"r²SCAN": -2.04, "HSE06": -2.07, "PBEsol": -1.96}, "agreement_between_methods": "The three methods agree on the sign. They span 0.12 eV, or 6% of their mean size.", "parts_in_r²SCAN_eV": {"initial_state": -2.17, "screening": 0.02}, "alignment_and_images_included_in_r²SCAN_eV": -0.44, "reference_sites_in_r²SCAN": [{"is_this_atom's": true, "share": 0.75, "neighbours": "3 Si at 1.73 to 1.74 Å", "Bader_charge_e": -2.31, "shift_from_the_mean_eV": 0.1}, {"share": 0.25, "neighbours": "3 Si at 1.73 Å", "Bader_charge_e": -2.31, "shift_from_the_mean_eV": -0.3}]}], "structure_in_r²SCAN": {"shape": "One Mg lies on a 4-fold site of Si, with 3 N at 1.93 Å and 1 O at 1.98 Å. One O lies on a 3-fold site of N, with 2 Si at 1.68 to 1.69 Å and 1 Mg at 1.98 Å. Those two atoms are 1.98 Å apart. The site of N that holds O is of kind 2 of 2, which has 3 Si at 1.73 Å in the perfect crystal.", "largest_force_eV_per_Å": 0.03, "triplet_above_the_closed_shell_at_this_structure_and_k_point_eV": 5.23, "nearest_and_most_shifted_atoms": {"columns": "atom, x, y and z (Å from the defect's middle), Bader charge (e), and initial-state shift (eV; Mg 2p, N 1s, O 1s and Si 2p) from its own site in the perfect crystal, or for one of the defect's own atoms from its reference", "rows": ["Mg1 -0.763 0.630 0.001 +1.62 +1.17", "O2 0.763 -0.630 -0.001 -1.67 -2.28", "Si3 0.400 -2.275 0.002 +3.11 +0.14", "Si4 2.242 0.180 -0.001 +3.11 +0.17", "N5 -0.761 1.626 -1.649 -2.29 -2.17", "N6 -0.761 1.626 1.651 -2.29 -2.17", "N7 -2.281 -0.567 0.002 -2.28 -2.02", "N8 1.973 -2.964 0.004 -2.32 -0.28", "N9 3.023 -0.262 1.463 -2.32 -0.18", "N10 3.024 -0.262 -1.465 -2.32 -0.17", "N11 1.943 1.880 0.001 -2.32 -0.08", "N12 -0.427 -2.699 -1.446 -2.31 -0.21", "N13 -0.427 -2.699 1.450 -2.31 -0.21", "N14 0.573 -0.475 2.893 -2.31 -0.36", "N15 0.574 -0.475 -2.895 -2.31 -0.36", "Si16 -0.822 0.595 2.935 +3.09 -1.04", "Si17 -0.821 0.595 -2.934 +3.09 -1.04", "Si18 -1.007 3.255 -1.489 +3.08 -1.00", "Si19 -1.006 3.255 1.493 +3.08 -1.00", "Si20 -3.017 -0.969 1.438 +3.09 -0.98"]}, "references": {"Mg_Si(-2)": "One Mg lies on a 4-fold site of Si, with 4 N at 1.94 to 1.95 Å.", "O_N(+1)": "One O lies on a 3-fold site of N, with 3 Si at 1.80 Å. The site of N that holds O is of kind 2 of 2, which has 3 Si at 1.73 Å in the perfect crystal."}, "primitive_cell_Å": ["0.0000 0.0000 -2.9061", "3.8027 -6.5865 0.0000", "-7.6055 0.0000 0.0000"], "supercell_matrix": [[0, 2, 1], [0, 1, -1], [-4, -1, 0]], "nearest_image_Å": 13.2}, "run_times": ["r²SCAN relaxation in VASP, with core levels and a triplet's single point, 3 runs (168 atoms): 621 to 904 s each on 16 vCPUs (AMD EPYC, Intel Xeon).", "r²SCAN relaxation of the perfect cell in VASP, with core levels and Bader charges (168 atoms): 447 s on 16 vCPUs (AMD EPYC).", "r²SCAN single point in VASP, and its Bader charges in critic2, 4 runs (168 atoms): 238 to 279 s each on 16 vCPUs (AMD EPYC, Intel Xeon).", "r²SCAN single points without a core hole and with each, in VASP, from a semilocal warm-up, 4 runs (168 atoms): 317 to 1,512 s each on 16 vCPUs (AMD EPYC, Intel Xeon).", "HSE06 single point without a core hole, in VASP, from a semilocal warm-up, 4 runs (168 atoms): 684 to 948 s each on 16 vCPUs (AMD EPYC, Intel Xeon).", "HSE06 single point with a core hole, in VASP, from a semilocal warm-up, 7 runs (168 atoms): 758 to 1,141 s each on 16 vCPUs (AMD EPYC, Intel Xeon).", "PBEsol single points without a core hole and with each, in VASP, from a semilocal warm-up, 4 runs (168 atoms): 159 to 653 s each on 16 vCPUs (AMD EPYC, Intel Xeon).", "PBEsol single point without a core hole, in VASP, from a semilocal warm-up (168 atoms): 168 s on 16 vCPUs (AMD EPYC)."]}